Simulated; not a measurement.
{"material": "amorphous Hf₇₀Zn₃₀ oxide", "nominal_atomic_percent": {"Hf": 25.93, "O": 62.96, "Zn": 11.11}, "how_its_cells_were_made": "The learned potential PET-MAD-S 1.6 cooled 6 melts of about 100 atoms (starting temperature 4200 to 4500 K) at 92 to 99 K/ps, with its pressure corrected to DFT's, to 45% of their starting temperature, and then to 300 K in a few ps. VASP, in r²SCAN+rVV10 without spin, then relaxed each glass's atoms and volume at 0 K. Springs kept the hot anions from pairing. So fast a quench leaves more disorder than a real glass has, and the composition may really crystallise or unmix.", "cell": "Number 2 of 6. One cell's values scatter about the glass's.", "atoms_in_the_cell": {"Hf": 26, "O": 63, "Zn": 11}, "structure": {"method": "A learned potential's quench, last relaxed in r²SCAN+rVV10 by our DFT code.", "cubic_cell_side_angstrom": 10.67, "positions_angstrom": {"Hf": [[5.35, 2.95, 5.76], [2.26, 0.41, 9.93], [9.92, 5.83, 7.89], [2.57, 3.39, 8.68], [10.61, 6.79, 2.24], [8.34, 5.78, 0.23], [1.59, 8.24, 7.14], [5.72, 2.11, 2.67], [4.77, 5.85, 4.19], [10.39, 3.25, 2.84], [4.4, 8.54, 9.08], [5.5, 9.59, 3.69], [5.18, 7.15, 1.28], [2.83, 4.11, 2.06], [7.41, 8.36, 8.11], [2.04, 6.12, 9.88], [9.7, 0.23, 8.31], [10.24, 8.31, 10.3], [8.26, 7.7, 4.83], [4.32, 5.8, 7.34], [0.29, 10.5, 5.23], [7.45, 9.5, 0.63], [2.83, 0.83, 3.21], [9.26, 2.86, 5.67], [5.42, 0.93, 9.1], [1.35, 5.77, 4.73]], "O": [[7.09, 2.92, 1.44], [1.05, 4.81, 8.53], [1.12, 1.97, 9.05], [4.33, 5.52, 2.16], [4.46, 7.75, 3.27], [4.11, 10.22, 10.15], [6.82, 6.47, 3.9], [8.7, 6.95, 9.18], [0.25, 6.31, 0.25], [1.8, 2.57, 2.97], [10.06, 1.3, 6.62], [4.31, 2.89, 1.42], [5.85, 3.84, 3.82], [0.89, 4.91, 2.64], [8.16, 10.1, 7.26], [10.14, 2.4, 1.11], [0.62, 6.45, 6.49], [5.56, 4.97, 6.03], [8.68, 3.49, 3.89], [3.04, 4.59, 4.17], [3.65, 1.86, 9.34], [2.15, 4.3, 0.17], [9.12, 5.1, 1.92], [9.29, 9.43, 4.47], [3.02, 7.17, 8.26], [10.08, 1.46, 4.05], [7.29, 2.33, 6.12], [1.47, 8.76, 5.3], [6.38, 5.6, 0.52], [3.82, 4.95, 9.11], [6.42, 8.69, 2.12], [5.11, 1.16, 6.91], [8.51, 7.23, 6.72], [8.93, 10.6, 1.54], [0.48, 8.6, 1.36], [6.15, 2.9, 9.1], [4.25, 2.03, 4.33], [9.16, 4.49, 9.61], [8.89, 1.79, 9.29], [8.75, 7.66, 1.05], [3.43, 3.56, 6.84], [4.64, 0.32, 2.37], [1.72, 7.03, 3.19], [6.63, 0.53, 0.02], [0.43, 10.12, 9.76], [0.17, 9.63, 7.17], [6.62, 9.0, 5.26], [8.97, 4.3, 7.05], [8.62, 9.43, 9.58], [0.62, 7.43, 8.82], [3.35, 6.53, 5.67], [6.17, 8.17, 10.27], [3.58, 7.39, 0.09], [3.77, 9.99, 4.59], [2.92, 9.71, 7.91], [1.27, 10.25, 3.36], [2.06, 0.63, 1.15], [5.65, 7.19, 7.88], [9.85, 6.64, 4.12], [1.98, 1.07, 5.43], [0.43, 3.9, 5.11], [6.77, 0.66, 3.82], [5.84, 9.75, 8.25]], "Zn": [[2.21, 2.98, 5.24], [2.56, 8.6, 3.73], [8.61, 0.3, 3.45], [8.32, 1.72, 0.54], [6.84, 0.26, 6.13], [7.53, 4.8, 3.17], [10.47, 3.06, 9.99], [5.69, 3.73, 0.15], [3.48, 0.17, 6.37], [7.9, 3.28, 8.44], [0.27, 10.55, 1.68]]}}, "density": {"method": "The volume that VASP's r²SCAN+rVV10 gave after the learned potential's quench.", "known_error": "It was 4% from the measured density (root mean square) in 45 oxide glasses and dense films.", "g_per_cm3": 8.71}, "thermal_conductivity": {"method": "Calculated by the harmonic theory of Allen and Feldman, in r²SCAN+rVV10 without spin, by our plane-wave PAW DFT code. That relaxed the cell's atoms again at its volume, to 0.003 eV/Å, and found its force constants by perturbation theory, at 500 eV and Γ. They were interpolated to 4×4×4 wavevectors, with the long-ranged forces of the Born charges. A mode's diffusivity sums its couplings to the others by the heat flux, and we gave that sum's delta function a Gaussian's standard deviation of 1.1 meV, which is four spacings of the lower half of the modes. The modes have Bose–Einstein statistics, and the structure is frozen at every temperature. Anharmonicity, the long free paths of sound waves, any electrons' heat and a film's interfaces are left out.", "known_error": "It usually reads low, and it failed its check on films. For about 55 bulk oxide glasses at room temperature, it gave a median 0.8 of the measured value, and 0.65 to 1.1 for eight in ten. About a quarter of those were measured as diffusivities, which we multiplied by our own heat capacities. For 19 oxide and nitride films the median was 0.8 too, but that range was 0.5 to 1.6, and it predicted the changes between one laboratory's films no better than assuming none. In–Zn and In–Ga–Zn oxides read 0.45 to 0.75, and no oxide of Hf or Zr could be checked. Other temperatures are nearly unchecked, and the cold values can be much lower still, as Si₃N₄'s was at 100 K.", "at_300_k_w_per_m_k": 0.837, "along_x_y_and_z_at_300_k_w_per_m_k": [0.836, 0.867, 0.808], "by_temperature_w_per_m_k": {"100 K": 0.429, "150 K": 0.582, "200 K": 0.696, "250 K": 0.778, "300 K": 0.837, "400 K": 0.91, "500 K": 0.95, "600 K": 0.974}}, "dielectric_response": {"method": "Perturbation theory in r²SCAN+rVV10 by our DFT code, on a shifted 2×2×2 mesh, with the ions' part from the harmonic modes at Γ. One soft mode can dominate that part in a cell.", "known_error": "These weren't themselves checked against measurements. In 356 oxide cells both constants were a median 2% above those of a method in VASP, whose static constant erred by about 25% against measured oxides. That one was 1.6 to 1.8 times too high for five of nine films with much La or Zr, and only 0.4 to 0.6 of the four highest measured constants, those of Nb₂O₅, SrTa₂O₆, LaLuO₃ and a bismuth borate.", "electronic_dielectric_constant": 4.28, "static_dielectric_constant": 18.6, "mean_born_charges_e": {"Hf": 4.9, "O": -2.41, "Zn": 2.25}}, "run_times": ["r²SCAN+rVV10 relaxation, perturbation theory with a field and Allen–Feldman sums in our DFT code (100 atoms): 831 s on 16 vCPUs (AMD EPYC)."]}